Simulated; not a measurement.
{"formula": "Ni7IrPt4", "space_group": "P-3m1", "property": "relaxed structure and formation energy", "method": {"name": "r²SCAN", "program": "dft", "known_error": "On magnetic metals in our tests, it missed measured formation enthalpies by 0.08 eV per atom and volumes by 2% on average. Its competing phases and elements may have used any of our builds. Put on one zero, their energies agreed within 0.13 meV per atom in nine of ten, but about one magnetic run in fifty ended in another state."}, "notes": ["A learned potential took the relaxation's first steps, and DFT finished it. No distortion of lower symmetry was looked for, except any that an order of spins or orbitals brings, so the crystal may be unstable against one.", "The values with spin–orbit coupling rest on a further run, with no atom moved and the spins started along c. All the others leave it out.", "The hull is built from a list of measured and predicted phases of these elements, in the same method. Most of those were relaxed by a learned potential and then loosely by DFT, which in a few left the potential's cell as it was.", "In our tests the cohesive energies of 22 transition metals missed by 0.4 eV per atom on average, and a compound carries its elements' errors in proportion.", "The states at the Fermi level are averaged over about 0.1 eV.", "A label such as Ni1 counts that element's sites, in the structure's order.", "The formation energy is relative to ferromagnetic fcc Ni, fcc Ir and fcc Pt.", "Our list of phases has no other structure of this formula, so none was compared.", "r²SCAN can give a metal moments that are too large, or that the real one lacks, and can choose the wrong order."], "caution": "Some of these results are doubtful; see the notes after them.", "structure": {"cell": {"a": 2.668, "c": 25.023}, "sites": [["Ni", "1a", 0, 0, 0], ["Ni", "2c", 0, 0, 0.2467], ["Ni", "2d", "1/3", "2/3", 0.1713], ["Ni", "2d", "1/3", "2/3", 0.418], ["Ir", "1b", 0, 0, 0.5], ["Pt", "2d", "1/3", "2/3", 0.6674], ["Pt", "2d", "1/3", "2/3", 0.9148]], "relaxed_in": "r²SCAN", "before_relaxation": {"source": "a calculated one from the Alexandria database", "space_group": "P-3m1", "cell": {"a": 2.687, "c": 25.208}, "sites": [["Ni", "1a", 0, 0, 0], ["Ni", "2c", 0, 0, 0.2463], ["Ni", "2d", "1/3", "2/3", 0.1709], ["Ni", "2d", "1/3", "2/3", 0.4181], ["Ir", "1b", 0, 0, 0.5], ["Pt", "2d", "1/3", "2/3", 0.6678], ["Pt", "2d", "1/3", "2/3", 0.9148]]}}, "values": {"formation_energy_eV_per_atom": -0.038, "energy_above_hull_meV_per_atom": 62, "cohesive_energy_eV_per_atom": 5.24, "band_gap_eV": 0.0, "states_at_fermi_level_per_eV_per_atom": 0.74, "unenhanced_sommerfeld_coefficient_mJ_per_K2_per_mol_of_atoms": 1.74, "density_g_per_cm3": 14.9, "volume_Å3_per_atom": 12.85, "magnetic_order": "antiferromagnetic", "kind_of_order_is_decided_in_this_method": false, "net_moment_μB_per_formula_unit": 0.0, "formation_energy_with_spin_orbit_eV_per_atom": -0.034, "band_gap_with_spin_orbit_eV": 0.0, "states_at_fermi_level_with_spin_orbit_per_eV_per_atom": 0.78, "dimensions_of_bonding": 3, "is_polar": false, "nearest_neighbours_Å": {"Ni–Ni": 2.43, "Ni–Ir": 2.57, "Ni–Pt": 2.63}, "neighbours": {"Ni1": "6 Pt at 2.63 Å and 6 Ni at 2.67 Å [cuboctahedron]", "Ni2 and Ni3": "9 Ni at 2.43 to 2.67 Å and 3 Pt at 2.64 to 2.65 Å [cuboctahedron]", "Ni4": "3 Ir at 2.57 Å, 3 Pt at 2.63 Å and 6 Ni at 2.67 Å [cuboctahedron]", "Ir": "6 Ni at 2.57 Å and 6 Ir at 2.67 Å [cuboctahedron]", "Pt1 and Pt2": "6 Ni at 2.63 to 2.65 Å and 6 Pt at 2.67 Å [cuboctahedron]"}, "lowest_mixture_of_other_formulas": [{"formula": "Ni3Pt", "space_group": "Pm-3m", "share_of_atoms": 0.5, "formation_energy_eV_per_atom": -0.09, "structure_is_from": "the Materials Project"}, {"formula": "NiPt", "space_group": "P4/mmm", "share_of_atoms": 0.417, "formation_energy_eV_per_atom": -0.132, "structure_is_from": "the Materials Project"}, {"formula": "Ir", "share_of_atoms": 0.083}], "energy_above_that_mixture_meV_per_atom": 62}, "notes_on_the_results": {"notes": ["The magnetic order is undecided, since the lowest states are too close to rank with confidence."]}, "run_times": {"relaxation_and_ground_state": ["The learned potential PET-OMat, first guess at the structure, which DFT may not use (12 atoms): 6 s on 4 vCPUs (AMD EPYC).", "r²SCAN single point, 2 runs (12 atoms): 19 s (441 k-points, light settings) and 27 s (81 k-points, spin-polarised) on 4 vCPUs (Intel Xeon).", "r²SCAN single point, 35 runs (spin-polarised): from 6 s (12 atoms, 441 k-points, light settings) to 6.3 min (24 atoms, 256 k-points, light settings) on 16 vCPUs, summing to 34 min.", "r²SCAN relaxation, 7 runs (spin-polarised): from 18 s (12 atoms, 392 k-points, 5 steps) to 2.2 min (24 atoms, 150 k-points, 6 steps) on 16 vCPUs, summing to 6.7 min.", "r²SCAN single point, 4 runs (24 atoms, 256 k-points, spin-polarised, light settings): 2.4 to 7.8 min each on 16 vCPUs (Intel Xeon), summing to 18 min.", "r²SCAN single point (24 atoms, 256 k-points, spin-polarised, light settings): 99 s on 32 vCPUs (Intel Xeon).", "r²SCAN single point with band energies (24 atoms, 361 k-points, bands at 98 k-points, spin-polarised): 2.2 min on 16 vCPUs (Intel Xeon).", "r²SCAN single point with density of states (24 atoms, 121 k-points, 968-point k-mesh for the density of states, spin-polarised): 28 s on 16 vCPUs (AMD EPYC).", "r²SCAN+SOC single point with density of states (24 atoms, 121 k-points, 968-point k-mesh for the density of states): 7.2 min on 16 vCPUs (Intel Xeon).", "Together these used 19 vCPU-hours."]}}